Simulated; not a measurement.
{"formula": "SrPdGeSi2", "space_group": "I4mm", "property": "relaxed structure and formation energy", "method": {"name": "r²SCAN", "program": "dft", "known_error": "On alloys and other crystals with few anions or none in our tests, it missed measured formation enthalpies by 0.05 eV per atom and volumes by 1.5% on average. Its competing phases and elements may have used one too. Put on one zero, their energies agreed within 0.13 meV per atom in nine of ten, but about one magnetic run in fifty ended in another state."}, "notes": ["A learned potential took the relaxation's first steps, and DFT finished it. No distortion of lower symmetry was looked for, except any that an order of spins or orbitals brings, so the crystal may be unstable against one.", "The hull is built from a list of measured and predicted phases of these elements, in the same method. Most of those were relaxed by a learned potential and then loosely by DFT, which in a few left the potential's cell as it was.", "In our tests the cohesive energies of 22 transition metals missed by 0.4 eV per atom on average, and a compound carries its elements' errors in proportion.", "The states at the Fermi level are averaged over about 0.1 eV.", "Our list of phases has no other structure of this formula, so none was compared."], "values": {"formation_energy_eV_per_atom": -0.528, "energy_above_hull_meV_per_atom": 27, "cohesive_energy_eV_per_atom": 4.35, "band_gap_eV": 0.0, "states_at_fermi_level_per_eV_per_atom": 0.32, "unenhanced_sommerfeld_coefficient_mJ_per_K2_per_mol_of_atoms": 0.75, "density_g_per_cm3": 5.55, "volume_Å3_per_atom": 19.33, "magnetic_order": "none", "dimensions_of_bonding": 3, "is_polar": true, "nearest_neighbours_Å": {"Pd–Si": 2.43, "Pd–Ge": 2.58, "Sr–Ge": 3.25}, "neighbours": {"Sr": "4 Ge at 3.25 Å, 8 Si (4 at 3.32 and 4 at 3.39 Å) and 4 Pd at 3.43 Å", "Pd": "4 Si at 2.43 Å, 1 Ge at 2.58 Å and 4 Sr at 3.43 Å", "Ge": "1 Pd at 2.58 Å, 4 Si at 2.62 Å and 4 Sr at 3.25 Å", "Si": "2 Pd at 2.43 Å, 2 Ge at 2.62 Å, 4 Si at 3.07 Å and 4 Sr (2 at 3.32 and 2 at 3.39 Å)"}, "lowest_mixture_of_other_formulas": [{"formula": "Sr2PdGe3", "space_group": "Fmmm", "share_of_atoms": 0.4, "formation_energy_eV_per_atom": -0.753, "structure_is_from": "Alexandria"}, {"formula": "Sr2Pd3Si5", "space_group": "Ibam", "share_of_atoms": 0.296, "formation_energy_eV_per_atom": -0.656, "structure_is_from": "Alexandria"}, {"formula": "Si", "share_of_atoms": 0.207}, {"formula": "SrPd6Si6", "space_group": "Ibam", "share_of_atoms": 0.096, "formation_energy_eV_per_atom": -0.627, "structure_is_from": "the Materials Project"}], "energy_above_that_mixture_meV_per_atom": 27}, "structure": {"cell": {"a": 4.348, "c": 10.223}, "sites": [["Sr", "2a", 0, 0, 0], ["Pd", "2a", 0, 0, 0.3506], ["Ge", "2a", 0, 0, 0.6025], ["Si", "4b", 0, 0.5, 0.2453]], "relaxed_in": "r²SCAN", "before_relaxation": {"source": "a calculated one from the Open Quantum Materials Database", "space_group": "I4mm", "cell": {"a": 4.385, "c": 10.221}, "sites": [["Sr", "2a", 0, 0, 0], ["Pd", "2a", 0, 0, 0.3525], ["Ge", "2a", 0, 0, 0.6041], ["Si", "4b", 0, 0.5, 0.2461]]}}, "notes_on_the_results": {"notes": ["The formation energy is relative to fcc Sr (ferromagnetic in r²SCAN, unlike the real metal; the moments lower that metal by about 8 meV per Sr atom), fcc Pd (ferromagnetic in r²SCAN, unlike the real metal; the moments lower that metal by about 10 meV per Pd atom), diamond Ge and diamond Si.", "No moments survive from a start with parallel spins."]}, "run_times": {"relaxation_and_ground_state": ["The learned potential PET-MAD, first guess at the structure, which DFT may not use (5 atoms): 11 s on 4 vCPUs (Intel Xeon).", "r²SCAN single point, 4 runs (5 atoms): from 7 s (400 k-points, light settings) to 18 s (972 k-points) on 4 vCPUs (AMD EPYC), summing to 47 s.", "r²SCAN relaxation, 2 runs (5 atoms): 14 s (400 k-points, 4 steps) and 32 s (972 k-points, 5 steps) on 4 vCPUs (AMD EPYC).", "r²SCAN single point with band energies (5 atoms, 512 k-points, bands at 199 k-points): 25 s on 4 vCPUs (AMD EPYC).", "Together these used 8.6 vCPU-minutes."]}}